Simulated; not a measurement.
{"formula": "Er2Ge2O7", "space_group": "P4_12_12", "property": "point defect", "of": {"defect": "O vacancy", "site": ["O", "8b", 0.0342, 0.0778, 0.872]}, "method": {"name": "HSE06 supercell at one k-point, with the atoms held where r²SCAN left them after a search in PBEsol, and corrected for its size", "program": "VASP 6.6.1, with our DFT code for the band gap and the permittivities, and pydefect 0.10.1 for the correction", "known_error": "Seven anion vacancies' levels were 0.5 eV from measured ones on average."}, "notes": ["Only the nearest neighbours are listed, so longer bonds may be left out.", "The remaining notes are on the crystal's structure and ground state.", "A real form can lie above another if it is made at high pressure or temperature. DFT can also misrank two forms, as r²SCAN puts rutile above anatase, and hcp Co above bcc.", "Er is calculated as trivalent, with its 4f electrons held in the core, so their moment and levels are left out. Its PAW file is pslibrary's, regenerated with an added f projector that was set by agreement with VASP.", "The gap in r²SCAN is usually too narrow, but the 4f levels that are left out, above all Pr's and Tb's, can really lie inside a wide gap, and make the real one narrower still."], "caution": "Some of these results are doubtful; see the notes after them.", "values": {"host_band_gap_eV": 5.77, "stable_charges": [2, 0], "further_charges_may_be_stable": true, "transition_levels": [{"charges": "+2/0", "above_valence_band_eV": 2.88, "below_conduction_band_eV": 2.9}]}, "structure": {"cell": {"a": 6.754, "c": 12.304}, "sites": [["Er", "8b", 0.1265, 0.3546, 0.1145], ["Ge", "8b", 0.1005, 0.151, 0.6315], ["O", "4a", 0.8041, 0.8041, 0], ["O", "8b", 0.0342, 0.0778, 0.872], ["O", "8b", 0.0645, 0.6623, 0.179], ["O", "8b", 0.1432, 0.3192, 0.2942]], "relaxed_in": "r²SCAN", "starting_structure": "a measured one from the Crystallography Open Database"}, "ground_state": {"method": "r²SCAN", "program": "our DFT code", "energy_above_hull_meV_per_atom": 16, "magnetic_order_without_4f_moments": "none"}, "notes_on_the_results": {"notes": ["Charges from +2 to 0 were calculated, in a supercell of 88 atoms whose images lie 9.6 Å apart. There, at one mean-value k-point, away from Γ, VASP relaxed eight defect structures with PBEsol, and then, with r²SCAN, the best at each charge that the defect held. A relaxation stops, often at its first step in the second functional, once it is predicted to gain under 4 meV more in the first or 8 meV in the second, and that gain is counted. One that runs out of steps may have up to 50 meV left. The size correction (after Kumagai and Oba) uses a static permittivity of 10.1 to 11.7 by axis. Of three sites it is on the one that is lowest at a charge of +2, by 0.18 and 0.78 eV in PBEsol. Its other charges were started only there, and on another site its levels may differ. Of the four sites that O has, only three were calculated.", "VASP then ran HSE06 on three of the defect's structures and on the perfect cell, with the atoms held. Those are the states that were stable in r²SCAN or might become so, and the hybrid hasn't tested any other charge. The valence-band top is the perfect cell's highest level, moved by r²SCAN's step from its k-point to the true top, and the gap of 5.8 eV is HSE06's by our DFT code. The 4f electrons of Er are held in the core, so any band edge, level or trapping that they would bring is left out.", "As the Fermi level rises through the gap, the defect's charge goes from +2 to 0. (+2/0) lies 2.88 eV above the valence-band top and 2.90 eV below the conduction-band bottom. It takes more than one electron at once (negative U), and there the charge +1 lies 0.35 eV higher. No negative state was found to be stable in the gap.", "Counting from the valence-band top, the study from r²SCAN's energies, in the same gap, has (+2/0) at 2.76 eV.", "At a charge of +2, one Ge atom nearby moves 1.0 Å away from the site, and then has 4 O at 1.73 to 1.90 Å. At a charge of 0, its nearest Ge (at first 1.74 Å away) moves about 0.35 Å inwards.", "No run was made at a negative charge, since the search stops where PBEsol shows no level of the defect's own for more electrons, so such a state isn't ruled out.", "HSE06 often makes so wide a gap too narrow, by a few tenths of an eV or, in the widest, by over 2 eV, so levels may lie further from one edge or both than is given, and one just inside the true gap may be missed.", "The remaining notes are on the crystal's structure and ground state.", "The crystal lies 16 meV per atom above another structure of this formula, one built by analogy with a form of Ho₂Ge₂O₇, in space group Fd-3m."]}, "run_times": {"this_property": ["Our DFT code, r²SCAN single point (44 atoms, 16 k-points): 27 s on 4 vCPUs (Intel Xeon).", "Our DFT code, HSE06 single point (44 atoms, 8 k-points): 1.7 min on 16 vCPUs (Intel Xeon).", "Our DFT code, r²SCAN single point with band energies (44 atoms, 75 k-points, bands at 4 k-points): 20 s on 16 vCPUs (Intel Xeon).", "Our DFT code, r²SCAN DFPT Γ-point phonons, permittivity and Born charges with their ground state (44 atoms, 16 k-points, 72-point k-mesh for the field's response in a reduced basis): 38 min on 16 vCPUs (Intel Xeon).", "pydefect, finite-size charge corrections, 10 runs: 2 to 4 s each on 4 vCPUs, summing to 26 s.", "Its runs, timed or not, include those on the perfect crystal, and the semilocal search for the defect's structures."]}}